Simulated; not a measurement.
{"formula": "Al12Si", "space_group": "Im-3", "property": "surface energy and work function", "of": {"face": "(1 1 0)", "terminations": ["Si, with Al at 0.65 Å beneath it as cut", "Al, with 2 Al at 0.35 Å beneath it as cut"]}, "method": {"name": "r²SCAN on a slab", "program": "dft", "known_error": "In our r²SCAN tests, work functions were 0.2 eV too low on average and up to 0.7 (37 faces of 16 crystals), and five elements' mean surface energies within 21% of measurement; compounds' are untested."}, "notes": ["The surface stress is rough: in our test on one face of a metal, it went from 0.8 to 1.9 N/m with the mesh and the thickness.", "The cut breaks 34.7 Al–Al (2.78 to 2.86 Å) and 14.9 Al–Si (2.72 Å) bonds per nm², for the two new faces together.", "The slab's two sides differ, so its energy and stress are their means, and any pair of numbers is in the order of the terminations.", "The slab is bare and stoichiometric. A learned potential (PET-OMat) chose its cut and starting positions, from which r²SCAN relaxed it, with its middle held. A reconstruction may have been missed, and no other thickness was tried."], "caution": "Some of these results are doubtful; see the notes after them.", "values": {"mean_surface_energy_J_per_m2": 0.86, "work_function_eV": [4.21, 4.16], "mean_tensile_surface_stress_averaged_over_directions_N_per_m": 0.9, "outer_atoms_move_out_from_slab_middle_A": [{"Si": -0.26}, {"Al": -0.25}]}, "structure": {"cell": {"a": 7.553}, "sites": [["Al", "24g", 0, 0.1865, 0.3074], ["Si", "2a", 0, 0, 0]], "relaxed_in": "r²SCAN", "starting_structure": "a calculated one from the Open Quantum Materials Database", "slab": {"atoms": 26, "thickness_A": 10.7, "surface_cell": {"a": 6.54, "b": 6.54, "gamma": 109.5}}}, "ground_state": {"method": "r²SCAN", "program": "dft", "energy_above_hull_meV_per_atom": 128, "magnetic_order": "none"}, "notes_on_the_results": {"notes": ["The final run, on a finer mesh than the relaxation's, leaves forces of up to 0.11 eV/Å, so the moves are rough.", "Another cut of this face gives 0.85 J/m²."]}, "run_times": {"this_property": ["The learned potential PET-OMat, first guess at the structure, which DFT may not use (13 atoms): 11 s on 4 vCPUs (AMD EPYC).", "The learned potential PET-OMat, screening and relaxations of candidate slabs, 4 runs: from 37 s (at most 112 atoms, 1 face) to 2.9 min (at most 112 atoms, 8 faces) on 16 vCPUs, summing to 6.6 min.", "r²SCAN relaxation in a fixed cell, 5 runs (cell with vacuum): from 13 s (39 atoms, 25 k-points, 4 steps) to 45 s (52 atoms, 20 k-points, 5 steps) on 16 vCPUs, summing to 2.1 min.", "r²SCAN single point, 9 runs: from 17 s (26 atoms, 81 k-points, cell with vacuum) to 84 s (13 atoms, 1,053 k-points) on 16 vCPUs, summing to 6.4 min.", "Together these used 4.0 vCPU-hours.", "These runs were for 5 cuts of its faces together."]}}